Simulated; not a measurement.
{"formula": "Ni4Pt7", "space_group": "P-1", "property": "magnetic moments under pressure", "method": {"name": "r²SCAN, from cells of slightly less and more volume with the shape and atoms relaxed, at 0 K", "program": "dft", "known_error": "In our tests of r²SCAN on three strongly magnetic metals, the net moment's fall with pressure was within 12% of the measured one in two of them, but three times too small in YFe₂, and in 29 crystals whose d ln m/d ln V was 1 or more, another meta-GGA found no magnetic order in half, and typically differed by a factor of two in the rest."}, "notes": ["The values leave out spin–orbit coupling.", "The remaining notes are on the crystal's structure and ground state.", "r²SCAN can give a metal moments that are too large, or that the real one lacks, and can choose the wrong order."], "values": {"log_moment_slope_with_log_volume": 0.65, "hydrostatic_bulk_modulus_GPa": 227}, "structure": {"cell": {"a": 4.627, "b": 4.706, "c": 7.163, "alpha": 95.98, "beta": 90.16, "gamma": 99.33}, "sites": [["Ni", "2i", 0.0936, 0.5437, 0.1839], ["Ni", "2i", 0.1842, 0.0929, 0.3641], ["Pt", "1a", 0, 0, 0], ["Pt", "2i", 0.2625, 0.6436, 0.5451], ["Pt", "2i", 0.3623, 0.1808, 0.7237], ["Pt", "2i", 0.4466, 0.7196, 0.9079]], "relaxed_in": "r²SCAN", "starting_structure": "a calculated one from the Alexandria database"}, "ground_state": {"method": "r²SCAN", "program": "dft", "energy_above_hull_meV_per_atom": 41, "magnetic_order": "ferromagnetic"}, "notes_on_the_results": {"notes": ["With 2% less and more volume (steps of 0.02 in ln V), and the shape and atoms relaxed, in the same magnetic order, the pressure changes by +4.77 and −4.31 GPa, which is a bulk modulus of 227 GPa. Each 1% of volume changes a by 0.32%, b by 0.31% and c by 0.37%, and the angles too.", "The integral of the spin density's size, which is 0.65 μB per atom, changes by −1.34% when squeezed and by +1.25% when stretched, so d ln m/d ln V is 0.65. The net moment changes by −0.073 and +0.069 μB per formula unit."]}, "run_times": {"this_property": ["r²SCAN relaxation in a fixed cell, 9 runs (11 atoms, 560 k-points, spin-polarised): from 77 s to 2.4 min (both of those: 3 steps) on 16 vCPUs (AMD EPYC), summing to 17 min."]}}